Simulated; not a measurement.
{"formula": "Zr2S", "space_group": "Pnnm", "property": "vacancy", "of": {"defect": "S vacancy", "site": ["S", "4g", 0.1808, 0.8483, 0], "charge": 0}, "method": {"name": "r²SCAN supercell, relaxed in a fixed cell", "program": "dft", "known_error": "In 25 pure metals the vacancy's energy was 0.3 eV from the measured one on average and up to 1.1 eV off; no alloy or metallic compound was checked, and of magnetic compounds only two oxides, whose O vacancies were 0.3 and 0.9 eV too high."}, "notes": ["It is in a supercell of 108 atoms that repeats every 10.6 Å.", "In the compound the chemical potential of S is at most its element's, and wherever it is lower, the vacancy costs less by as much.", "An element's sites are numbered in the order in which the structure lists them."], "structure": {"cell": {"a": 12.366, "b": 15.341, "c": 3.542}, "sites": [["Zr", "4g", 0.0335, 0.1095, 0], ["Zr", "4g", 0.0863, 0.5817, 0], ["Zr", "4g", 0.2981, 0.7043, 0], ["Zr", "4g", 0.3438, 0.475, 0], ["Zr", "4g", 0.3745, 0.9191, 0], ["Zr", "4g", 0.4247, 0.2511, 0], ["S", "4g", 0.0772, 0.2907, 0], ["S", "4g", 0.1808, 0.8483, 0], ["S", "4g", 0.2531, 0.0792, 0]], "relaxed_in": "r²SCAN", "starting_structure": "a calculated one from the Materials Project"}, "values": {"formation_energy_with_its_atom_put_in_its_element_eV": 4.84, "the_same_with_no_atom_moved_eV": 4.93, "element_as": "orthorhombic S₈ (space group Fddd)", "change_of_net_moment_muB": 0.0}, "ground_state": {"method": "r²SCAN", "program": "dft", "energy_above_hull_meV_per_atom": 0, "magnetic_order": "none"}, "notes_on_the_results": {"notes": ["Of the sites that DFT relaxed, the cheapest is S2.", "Relaxing moves the nearest atoms: 7 Zr by between 0.11 Å inwards and 0.03 Å outwards.", "A learned potential (PET-OMat) gave DFT its first guesses, and found no other low minimum by pushing the atoms around this vacancy. Also relaxed: S3, 0.11 eV higher (its largest move is Zr's 0.19 Å); S1, 0.18 eV higher (its largest move is Zr's 0.05 Å). Part of that comparison is only on the relaxation's coarser k-points."]}, "run_times": {"this_property": ["The learned potential PET-OMat, relaxations of a supercell with a vacancy (107 atoms, 3 defect positions): 62 s on 16 vCPUs (AMD EPYC).", "r²SCAN relaxation in a fixed cell, 4 runs (8 k-points): from 82 s (108 atoms, 4 steps) to 1.8 min (107 atoms, 5 steps) on 16 vCPUs (AMD EPYC), summing to 6.3 min.", "r²SCAN single point, 12 runs: from 41 s (36 atoms, 216 k-points) to 8.1 min (107 atoms, 72 k-points) on 16 vCPUs (AMD EPYC), summing to 38 min.", "r²SCAN single point (36 atoms, 24 k-points): 36 s on 4 vCPUs (AMD EPYC).", "Together these used 12 vCPU-hours.", "Its runs, timed or not, include those on the perfect crystal, but not any shared ones behind its element's energy."]}}